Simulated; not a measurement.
{"formula": "KSiH3", "space_group": "Pnma", "property": "Seebeck coefficient against doping and temperature", "of": {"carriers": "holes"}, "method": {"name": "Boltzmann equation at a constant relaxation time, on r²SCAN's bands with spin–orbit coupling", "program": "The DFT code and BoltzTraP2 26.3.1", "known_error": "In our only tests with gaps over 1 eV in r²SCAN, on three oxides and TiCoSb, whose gaps reach 2.2 eV, it fell short of all 14 measured coefficients, typically by a third. Our checks add no k-points between the lines that a note describes, so a value can occasionally be off by several times what they show, above all where many bands cross near an edge, as in a supercell."}, "notes": ["Each mass is that of one parabolic band with as many holes and the same conductivity or Seebeck coefficient.", "The values without an axis are for grains of all orientations side by side.", "While one sign of carrier conducts, the coefficient depends on how the relaxation time changes with energy, and not on its length. The second set of values has scattering in proportion to the density of states, which in doped crystals missed measurements by more, nearly always falling short, and sometimes had the wrong sign.", "The highest power factor is sought among the dopings of 10¹⁷ to 10²¹ per cm³ that give the coefficient the carriers' own sign, and leave the Fermi level within 0.5 eV of the gap.", "Doping only moves the Fermi level in the static crystal's bands, which is crude at 10²¹ per cm³. Phonon drag and polarons are left out, and whether the crystal can be so doped or so heated isn't calculated.", "The remaining notes are on the crystal's structure and ground state.", "The gap in r²SCAN is typically 20 to 30% too narrow, by our tests."], "values": {"net_doping_per_cm3": [1e+18, 1e+19, 1e+20, 1e+21], "seebeck_coefficient_microvolt_per_K": {"300 K": [663, 465, 267, 78], "600 K": [721, 523, 324, 125], "900 K": [751, 552, 354, 154]}, "seebeck_coefficient_with_scattering_by_density_of_states_microvolt_per_K": {"300 K": [640, 442, 248, 71], "600 K": [705, 507, 309, 111], "900 K": [733, 534, 336, 134]}, "seebeck_coefficient_by_axis_microvolt_per_K": {"a": {"300 K": [642, 444, 248, 80], "600 K": [718, 520, 322, 134], "900 K": [758, 560, 362, 167]}, "b": {"300 K": [680, 482, 282, 85], "600 K": [735, 536, 337, 137], "900 K": [767, 568, 370, 170]}, "c": {"300 K": [656, 458, 261, 72], "600 K": [713, 514, 316, 116], "900 K": [738, 540, 341, 138]}}, "conductivity_over_relaxation_time_1e18_per_ohm_m_s": {"300 K": [0.014, 0.14, 1.4, 16], "600 K": [0.015, 0.15, 1.5, 15], "900 K": [0.014, 0.14, 1.4, 14]}, "conductivity_over_relaxation_time_by_axis_1e18_per_ohm_m_s": {"a": {"300 K": [0.0031, 0.031, 0.31, 3.0], "600 K": [0.003, 0.03, 0.3, 3.0], "900 K": [0.003, 0.03, 0.3, 3.0]}, "b": {"300 K": [0.013, 0.13, 1.4, 18], "600 K": [0.016, 0.16, 1.6, 18], "900 K": [0.017, 0.17, 1.7, 17]}, "c": {"300 K": [0.024, 0.25, 2.5, 26], "600 K": [0.025, 0.25, 2.5, 24], "900 K": [0.023, 0.23, 2.3, 22]}}, "fermi_level_below_the_valence_band_top_eV": {"300 K": [-0.13, -0.07, -0.01, 0.11], "600 K": [-0.31, -0.19, -0.07, 0.1], "900 K": [-0.51, -0.33, -0.15, 0.07]}, "conductivity_mass_in_electron_masses": {"300 K": [2.1, 2.1, 2.0, 1.8], "600 K": [1.9, 1.9, 1.9, 1.9], "900 K": [2.0, 2.0, 2.0, 2.0]}, "seebeck_mass_in_electron_masses": {"300 K": [3.7, 3.7, 3.6, 2.7], "600 K": [2.9, 2.9, 2.9, 2.4], "900 K": [2.4, 2.4, 2.4, 2.1]}, "highest_power_factor_over_relaxation_time_1e10_W_per_m_K2_s": {"300 K": 14, "600 K": 26, "900 K": 34}, "doping_at_that_power_factor_per_cm3": {"300 K": 4e+20, "600 K": 6e+20, "900 K": 7e+20}, "seebeck_coefficient_at_that_power_factor_microvolt_per_K": {"300 K": 157, "600 K": 171, "900 K": 180}, "gap_of_these_bands_eV": 2.7}, "structure": {"cell": {"a": 8.761, "b": 5.343, "c": 6.832}, "sites": [["K", "4c", 0.188, 0.25, 0.1529], ["Si", "4c", 0.0463, 0.25, 0.6533], ["H", "4c", 0.3745, 0.25, 0.8051], ["H", "8d", 0.0794, 0.0408, 0.8033]], "relaxed_in": "r²SCAN", "starting_structure": "a measured one from the Crystallography Open Database"}, "ground_state": {"method": "r²SCAN", "program": "dft", "energy_above_hull_meV_per_atom": 40, "magnetic_order": "none"}, "notes_on_the_results": {"notes": ["The bands have a gap of 2.70 eV, against a gap of 2.70 eV without spin–orbit coupling.", "Within 0.3 eV of their top, the valence bands have maxima at Γ (one valley) and at the zone-boundary point k = (0.5, 0, 0) (one valley, 0.04 eV lower). Here k is in the reciprocal axes of the conventional cell. Valleys with a barrier of under 15 meV between them count as one. Where two bands cross, the interpolation can make the crossing look like a valley.", "The sums count the calculated bands' states within 1.2 eV of the band edges, with BoltzTraP2's limit on the Fermi function's argument (fd._FD_XMAX) set to 60. For the second set, our script finds the mean squared velocity at each energy in bins of 0.005 meV, on up to eight randomly shifted k-meshes.", "BoltzTraP2 interpolated the bands from 337 k-points that symmetry leaves distinct, and misses further points near the edges by about 3 meV. The crystal's lattice planes lie up to 8.8 Å apart, so each k-point near a band edge was put on a line of 12 across the zone, at right angles to those planes. As a check, the sums were repeated with lines of half as many, and with a Fourier series that is smoother from one line to the next, each time with other random shifts. That changes the given tables of Seebeck coefficients and conductivities by 3% or less, with a coefficient's size taken as at least 86 μV/K and at most 500."]}, "run_times": {"this_property": ["r²SCAN+SOC single point with band energies, 3 runs (20 atoms, 36 k-points): from 10 s (bands at 30 k-points) to 42 s (bands at 87 k-points) on 16 vCPUs (Intel Xeon), summing to 64 s.", "r²SCAN+SOC single point with band energies (20 atoms, 36 k-points, bands at 219 k-points): 92 s on 16 vCPUs (Intel Xeon).", "BoltzTraP2, band interpolation and Boltzmann transport, 3 runs (20 atoms, 9 bands): from 9 s to 12 s (both of those: 337 irreducible k-points) on 4 vCPUs (AMD EPYC), summing to 31 s.", "BoltzTraP2, band interpolation and search for valleys (20 atoms, 9 bands, 124 irreducible k-points): 2 s on 4 vCPUs (Intel Xeon).", "Together these used 44 vCPU-minutes."]}}